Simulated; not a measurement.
{"formula": "Hf6Co5Ru", "space_group": "Immm", "property": "electric field gradients and quadrupole couplings", "method": {"name": "r²SCAN", "program": "dft", "known_error": "In our tests on 74 crystals, none a known magnet or with a U, 83 quadrupole couplings lay typically 10% from the measured ones, but small ones can be far off, and in four salts with nearly degenerate d orbitals Fe's Mössbauer splittings were mostly 1.6 to 3 times too large."}, "notes": ["The gradients are for atoms at rest. Vzz is the tensor's principal value of largest size. A coupling is the size of eQVzz/h, for the isotope's tabulated quadrupole moment Q (Stone, IAEA, INDC(NDS)-0833, 2021). A site's number counts its element's sites in the structure's order.", "Spin–orbit coupling is left out, which can move the gradients at and beside Hf. In our tests it moved some heavy elements' by next to nothing, and Bi's in Bi₂Se₃ by over half.", "The gradients are those of the magnetic state, whose order, uneven filling of the orbitals or slight distortion can give a site a gradient or an asymmetry that the structure's symmetry forbids. Where it makes a site's atoms differ, the largest is given. An NQR line leaves out the hyperfine field of that order, which would split it.", "The remaining notes are on the crystal's structure and ground state.", "r²SCAN puts the magnetic metals Cr, Fe and Co too low in energy beside many of their compounds, so one that has been made can seem unstable, most of all where that element is among its competing phases.", "r²SCAN can give a metal moments that are too large, or that the real one lacks, and can choose the wrong order."], "caution": "Some of these results are doubtful; see the notes after them.", "structure": {"cell": {"a": 4.501, "b": 6.355, "c": 13.52}, "sites": [["Hf", "4g", 0, 0.2475, 0], ["Hf", "8l", 0, 0.2511, 0.3323], ["Co", "2b", 0, 0.5, 0.5], ["Co", "4i", 0, 0, 0.1661], ["Co", "4j", 0.5, 0, 0.3338], ["Ru", "2c", 0.5, 0.5, 0]], "relaxed_in": "r²SCAN", "starting_structure": "a calculated one from the Alexandria database"}, "values": {"sites": {"Hf1": {"Vzz_1e21_V_per_m2": 3.81, "asymmetry": 0.92, "isotope": "177Hf", "quadrupole_coupling_size_MHz": 311, "highest_NQR_line_MHz": 60.5}, "Hf2": {"Vzz_1e21_V_per_m2": -4.3, "asymmetry": 0.1, "isotope": "177Hf", "quadrupole_coupling_size_MHz": 351, "highest_NQR_line_MHz": 75.1}, "Co1": {"Vzz_1e21_V_per_m2": 0.28, "asymmetry": 0.43, "Vzz_axis": "along a", "isotope": "59Co", "quadrupole_coupling_size_MHz": 2.86, "highest_NQR_line_MHz": 0.601}, "Co2": {"Vzz_1e21_V_per_m2": 0.19, "asymmetry": 0.34, "Vzz_axis": "along c", "isotope": "59Co", "quadrupole_coupling_size_MHz": 1.92, "highest_NQR_line_MHz": 0.407}, "Co3": {"Vzz_1e21_V_per_m2": -0.22, "asymmetry": 0.57, "Vzz_axis": "along c", "isotope": "59Co", "quadrupole_coupling_size_MHz": 2.21, "highest_NQR_line_MHz": 0.458}, "Ru": {"Vzz_1e21_V_per_m2": -0.91, "asymmetry": 0.64, "isotope": "101Ru", "quadrupole_coupling_size_MHz": 10.1, "highest_NQR_line_MHz": 2.85}}}, "ground_state": {"method": "r²SCAN", "program": "dft", "energy_above_hull_meV_per_atom": 15, "magnetic_order": "ferromagnetic"}, "notes_on_the_results": {"notes": ["At Co1, a coarser mesh of k-points changes the gradient by 24%.", "At Co2, a coarser mesh of k-points changes the gradient by 11%.", "By Löwdin's projections, Co1's d orbitals hold 7.77 electrons, and dxy + dx²−y² − (dxz + dyz)/2 − dz² is +0.01, with z along the axis of Vzz; Co2's d orbitals hold 7.76 electrons, and dxy + dx²−y² − (dxz + dyz)/2 − dz² is 0.00, with z along the axis of Vzz; Co3's d orbitals hold 7.77 electrons, and dxy + dx²−y² − (dxz + dyz)/2 − dz² is −0.01, with z along the axis of Vzz. These counts move charge from anions to cations, so they compare only between sites with like neighbours, and to about 0.03 electron. A positive imbalance makes Vzz more positive, but uneven p orbitals, which aren't counted, often outweigh it.", "At Hf1, Hf2 and Ru, a coarser mesh of k-points may change the gradient by up to a quarter, or by 0.04 × 10²¹ V/m² where it is small.", "Where the asymmetry is near 1, Vzz's sign and axis say little."]}, "run_times": {"this_property": ["r²SCAN single point with electric field gradients, 2 runs (12 atoms, spin-polarised): 2.0 min (480 k-points) and 3.0 min (960 k-points) on 16 vCPUs (Intel Xeon).", "r²SCAN single point (12 atoms, 480 k-points, spin-polarised): 2.3 min on 16 vCPUs (Intel Xeon).", "Together these used 1.9 vCPU-hours."]}}